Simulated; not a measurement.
{"formula": "HgGa2S4", "space_group": "I-4", "property": "the gap and the moments in a hybrid functional", "method": {"name": "a hybrid functional, starting from the crystal as relaxed in r²SCAN", "program": "dft", "settings": {"hybrid": "r2SCAN0"}, "run_in": "r²SCAN0", "as_run": ["The DFT code calculated the crystal as relaxed in r²SCAN, with no atom moved, in r²SCAN0, which has 25% exact exchange at every range, with the rest of exchange and correlation from r²SCAN."], "in_general": "Bands and any moments are made self-consistent in the hybrid from the ground state's magnetic order, with atoms held and without spin–orbit coupling. The less a crystal screens, the more exact exchange it needs. In our tests against 125 nonmagnetic solids' measured gaps, HSE06 was mostly nearer where PBE0 gave under 5 eV, which averaged 0.5 too wide. PBE0 was nearer above. Beyond 6.5 eV both fell short. The DFT code gives the levels and the moments, and our own scripts find the band edges among them."}, "notes": ["The DFT code calculated the crystal as relaxed in r²SCAN, with no atom moved, in r²SCAN0, which has 25% exact exchange at every range, with the rest of exchange and correlation from r²SCAN."], "values": {"band_gap_by_r²SCAN0_in_eV": 3.56}, "structure": {"cell": {"a": 5.588, "c": 10.26}, "sites": [["Hg", "2a", 0, 0, 0], ["Ga", "2b", 0, 0, 0.5], ["Ga", "2c", 0, 0.5, 0.25], ["S", "8g", 0.2306, 0.2269, 0.6365]], "relaxed_in": "r²SCAN", "starting_structure": "a measured one from the Crystallography Open Database"}, "notes_on_the_results": {"notes": ["Band gap (r²SCAN0): 3.56 eV, direct, at Γ. r²SCAN's own gap is 2.05 eV, and direct."]}, "run_times": {"this_calculation": ["r²SCAN0 single point with band energies (7 atoms, 4×4×4 k-mesh, bands at 1 k-point): 17 s on 16 vCPUs (AMD EPYC)."]}}